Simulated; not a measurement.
{"formula": "P4N3Cl11", "space_group": "R3", "property": "spin–orbit splittings at the band edges", "method": {"name": "r²SCAN with spin–orbit coupling", "program": "dft", "known_error": "In our tests on 11 semiconductors with no atom heavier than tellurium, r²SCAN's split-off energies were typically 5% under the measured ones (in Carrier and Wei, arXiv:cond-mat/0403409), while its gaps are usually too narrow, and its spin splittings have had only one test against measurement (Sakano et al., arXiv:1205.3005)."}, "notes": ["The bands, and so the gap, were made self-consistent with spin–orbit coupling, with no atom moved.", "Coordinates of k are in the reciprocal axes of the conventional cell.", "The remaining notes are on the crystal's structure and ground state.", "In a crystal of molecules, the gap in r²SCAN+rVV10 was typically 35 to 45% narrower than by G₀W₀ in our tests."], "structure": {"cell": {"a": 10.598, "c": 14.17}, "sites": [["P", "3a", 0, 0, 0], ["P", "9b", 0.021, 0.5441, 0.6849], ["N", "9b", 0.0536, 0.1616, 0.0362], ["Cl", "3a", 0, 0, 0.6249], ["Cl", "3a", 0, 0, 0.857], ["Cl", "9b", 0.0169, 0.729, 0.6714], ["Cl", "9b", 0.1751, 0.4106, 0.9012], ["Cl", "9b", 0.2153, 0.4466, 0.123]], "relaxed_in": "r²SCAN+rVV10", "starting_structure": "a measured one from the Crystallography Open Database"}, "values": {"r²SCAN_gap_without_the_coupling_eV": 3.42, "r²SCAN_gap_with_the_coupling_eV": 3.39, "valence_top_at": "near k = (0.46, −0.42, 0.75)", "conduction_bottom_at": "Γ", "valence_split_off_energy_eV": 0.1, "valence_spin_splitting_meV": 32, "valence_spin_splitting_coefficient_α_eV_Å": 0.18, "conduction_spin_splitting_meV": 0, "conduction_spin_splitting_coefficient_α_eV_Å": "under 0.05"}, "ground_state": {"method": "r²SCAN+rVV10", "program": "dft", "energy_above_hull_meV_per_atom": 18, "magnetic_order": "none"}, "notes_on_the_results": {"notes": ["Without the coupling, the valence edge at Γ has three levels within 152 meV. With it, the second pair of levels there lies 129 meV lower than the first, and the third 210 meV lower. That fits one threefold level which the crystal field has split, with a split-off energy of 103 meV, though the levels' orbitals weren't examined.", "Without the coupling, the conduction edge isn't a threefold level that lies clear of the other bands, so it gets no split-off energy.", "Spins at the valence edge: the band's two branches lie 32 meV apart. The edge lies 0.121 Å⁻¹ from the zone-boundary point k = (0, 0.5, 1), where time reversal makes them meet, and 12 meV higher than the band there. Near that point they part by 2αk, with a linear coefficient α of 0.18 eV Å roughly along [2 3 2], 0.07 roughly along [3 −3 1], and next to nothing at right angles to both. The spins mix Rashba's pattern with Dresselhaus's. Their component along any one axis makes up at most 88% of their squared length, with each direction of k weighted by its splitting squared. The points that are equivalent to it, or nearly, have other axes, and over them all the share is 52%. Rashba's pattern makes up 30% of the spins' squared length, with the same weights.", "Spins at the conduction edge: the band's two branches lie within 1 meV of each other. Near Γ they have no splitting that is linear in k, or one with a coefficient under 0.05 eV Å. The fit gives about 0.006, which is too small to be resolved here."]}, "run_times": {"this_property": ["r²SCAN single point (18 atoms, 3×3×3 k-mesh): 17 s on 4 vCPUs (Intel Xeon).", "r²SCAN single point (18 atoms, 108 k-points): 9 s on 16 vCPUs (Intel Xeon).", "r²SCAN single point with band energies (18 atoms, 3×3×3 k-mesh, bands at 34 k-points): 18 s on 16 vCPUs (Intel Xeon).", "r²SCAN single point with band energies (18 atoms, 3×3×3 k-mesh, bands at 10 k-points): 31 s on 4 vCPUs (Intel Xeon).", "r²SCAN+SOC single point with band energies (18 atoms, 3×3×3 k-mesh, with a search for the band edges over many further k-points): 57 s on 16 vCPUs (Intel Xeon).", "Together these used 26 vCPU-minutes."]}}